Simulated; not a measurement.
{"formula": "Mn2Fe3W(PO4)6", "space_group": "R3", "property": "magnetic ground state among collinear orders", "method": {"name": "r²SCAN+U (U = 1.7 eV on Mn, 2.5 eV on Fe and 3 eV on W)", "program": "dft", "known_error": "On oxides and halides with a U in our tests, it told rightly whether a magnet has a net moment or is an antiferromagnet in 158 of 184, missed measured ordered moments by 0.3 μB on average, and gave an order to 10 of 11 that really have none. Its competing phases and elements may have used one too. Put on one zero, their energies agreed within 0.13 meV per atom in nine of ten, but about one magnetic run in fifty ended in another state."}, "notes": ["The moments are spins alone, and a site's is that within a sphere whose radius is about 0.4 of its atom's shortest bond. That holds only a third to three quarters of a 4d or 5d ion's spin.", "A label such as Mn1 counts that element's sites, in the structure's order.", "The values with spin–orbit coupling rest on a further run, with no atom moved and the spins started along c. All the others leave it out.", "The gap in r²SCAN+U may be too narrow, but a U on Mo or W can also open a gap in a crystal that is really a metal.", "The magnetic orders were compared without spin–orbit coupling, which is strong on W, and can change which is lowest."], "caution": "Some of these results are doubtful; see the notes after them.", "structure": {"cell": {"a": 8.617, "c": 20.95}, "sites": [["Mn", "3a", 0, 0, -0.0011], ["Mn", "3a", 0, 0, 0.4965], ["Fe", "3a", 0, 0, 0.1414], ["Fe", "3a", 0, 0, 0.3507], ["Fe", "3a", 0, 0, 0.6407], ["W", "3a", 0, 0, 0.8514], ["P", "9b", 0.0043, 0.711, 0.2452], ["P", "9b", 0.0373, 0.3694, 0.4107], ["O", "9b", 0.0056, 0.1958, 0.806], ["O", "9b", 0.0145, 0.8327, 0.9146], ["O", "9b", 0.0224, 0.1862, 0.4197], ["O", "9b", 0.1394, 0.6697, 0.8515], ["O", "9b", 0.14, 0.6739, 0.9726], ["O", "9b", 0.1424, 0.4692, 0.3526], ["O", "9b", 0.1675, 0.6854, 0.2405], ["O", "9b", 0.1672, 0.4815, 0.74]], "relaxed_in": "r²SCAN+U (U = 1.7 eV on Mn, 2.5 eV on Fe and 3 eV on W)", "starting_structure": "a calculated one from the Materials Project"}, "values": {"magnetic_order": "ferrimagnetic", "kind_of_order_is_decided_in_this_method": true, "net_moment_μB_per_formula_unit": 4.0, "magnetisation_T": 0.1, "site_moments_μB": {"Mn1": 4.31, "Mn2": -4.33, "Fe1": -4.0, "Fe2": 4.03, "Fe3": 4.01, "W": -0.44, "O3": 0.04, "O4": -0.08, "O5": 0.08, "O6": 0.07, "O7": 0.04}, "with_spin_orbit": {"sizes_of_spin_moments_μB": {"Mn": 4.32, "Fe": 4.01, "W": 0.42}, "net_spin_moment_μB_per_formula_unit": 4.05}, "without_it_on_the_same_k_points": {"sizes_of_spin_moments_μB": {"Mn": 4.32, "Fe": 4.02, "W": 0.44}, "net_spin_moment_μB_per_formula_unit": 4.0}, "list_of_orders": [{"order": "the ground state's order (spins opposed in all of the Fe1–Mn1 pairs at 2.98 Å, all of the Fe3–Mn2 pairs at 3.03 Å, all of the Fe2–Mn2 pairs at 3.06 Å, all of the Mn1–W pairs at 3.12 Å and all of the Fe3–W pairs at 4.42 Å)", "energy_meV_per_magnetic_atom": -16.1}, {"order": "spins opposed in none of the Fe1–Mn1 pairs at 2.98 Å, all of the Fe3–Mn2 pairs at 3.03 Å, all of the Fe2–Mn2 pairs at 3.06 Å, none of the Mn1–W pairs at 3.12 Å and all of the Fe3–W pairs at 4.42 Å", "energy_meV_per_magnetic_atom": -15.3}, {"order": "spins opposed in all of the Fe1–Mn1 pairs at 2.98 Å, none of the Fe3–Mn2 pairs at 3.03 Å, all of the Fe2–Mn2 pairs at 3.06 Å, all of the Mn1–W pairs at 3.12 Å and all of the Fe3–W pairs at 4.42 Å", "energy_meV_per_magnetic_atom": -13.7}, {"order": "Fe opposed to Mn and W (spins opposed in all of the Fe1–Mn1 pairs at 2.98 Å, all of the Fe3–Mn2 pairs at 3.03 Å, all of the Fe2–Mn2 pairs at 3.06 Å, none of the Mn1–W pairs at 3.12 Å and all of the Fe3–W pairs at 4.42 Å)", "energy_meV_per_magnetic_atom": -10.5}, {"order": "Fe and W opposed to Mn (spins opposed in all of the Fe1–Mn1 pairs at 2.98 Å, all of the Fe3–Mn2 pairs at 3.03 Å, all of the Fe2–Mn2 pairs at 3.06 Å, all of the Mn1–W pairs at 3.12 Å and none of the Fe3–W pairs at 4.42 Å)", "energy_meV_per_magnetic_atom": -6.6}, {"order": "Mn and Fe opposed to W (spins opposed in none of the Fe1–Mn1 pairs at 2.98 Å, none of the Fe3–Mn2 pairs at 3.03 Å, none of the Fe2–Mn2 pairs at 3.06 Å, all of the Mn1–W pairs at 3.12 Å and all of the Fe3–W pairs at 4.42 Å)", "energy_meV_per_magnetic_atom": -3.9}, {"order": "parallel spins", "energy_meV_per_magnetic_atom": 0}]}, "ground_state": {"method": "r²SCAN+U", "program": "dft", "energy_above_hull_meV_per_atom": 15}, "notes_on_the_results": {"notes": ["By their coarse meshes of k-points, the list's energies can be several meV off.", "Spins are opposed in all of the Fe1–Mn1 pairs at 2.99 Å and in all of the Fe3–Mn2 pairs at 3.02 Å.", "This is the lowest state found from 80 collinear starts. The list's distances and energies, per Mn or Fe or W atom, are from rougher runs with fewer k-points, on the structure relaxed from parallel spins. With the two compared states relaxed and with the full k-points, this state lies 16.8 meV per Mn or Fe or W atom below parallel spins. The list leaves out further states, from −13.5 up.", "The electrons with a U may settle in several states, and this is the lowest that a search found in this cell."]}}